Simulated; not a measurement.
{"formula": "Mg3N2", "space_group": "Ia-3", "property": "point defect", "of": {"defect": "interstitial N"}, "method": {"name": "r²SCAN supercell at one k-point, searched from several starting structures in PBEsol, relaxed in VASP, given its energies by single points in our DFT code, corrected for its size, and set against HSE06's band edges", "program": "VASP 6.6.1 for the supercells' structures, with our DFT code for their energies, our DFT code for the band edges and the permittivity, and pydefect 0.10.1 for the correction", "known_error": "This sort of defect wasn't checked systematically, but donors' levels deeper than 0.1 eV were 0.4 eV from measured ones on average, and anion vacancies' 0.6 eV; formation energies were 0.5 eV off for Schottky and Frenkel pairs, nearly all in halides, and a like calculation of neutral oxygen vacancies was 0.8 eV off. All those tests but the oxygen vacancies' had VASP's energies for the supercells, and not our DFT code's. The cells weren't relaxed again in our DFT code, which would usually change the energies only slightly. A capture's relaxation and emission peak are more sensitive to that."}, "notes": ["Aligned by the mean electrostatic potential, HSE06's valence-band top lies 0.60 eV below r²SCAN's, and its conduction-band bottom 0.06 eV below r²SCAN's, whose gap is 2.21 eV with the supercell's settings. Unless it is said below, a deep level stays put while those edges move, so its depth changes by that edge's shift.", "N₂ is taken as no richer than at 1000 K and 1 bar, and all else is at 0 K.", "Each charge's spin was chosen in PBEsol, at a k-point that splits degenerate levels, so a higher one may be the true one. Only its likeliest places were calculated, so a lower one may have been missed. Only the nearest neighbours are listed, so longer bonds may be left out. HSE06 often makes so wide a gap too narrow, by a few tenths of an eV or, in the widest, by over 2 eV, so levels may lie further from one edge or both than is given, and one just inside the true gap may be missed. The edges' error also passes into the formation energies of charged states, and of those with a shallow or localised carrier.", "The remaining notes are on the crystal's structure and ground state.", "The gap in r²SCAN is typically 20 to 30% too narrow, by our tests."], "caution": "Some of these results are doubtful; see the notes after them.", "structure": {"cell": {"a": 9.932}, "sites": [["Mg", "48e", 0.0978, 0.139, 0.6323], ["N", "8a", 0, 0, 0], ["N", "24d", 0.2808, 0, 0.25]], "relaxed_in": "r²SCAN", "starting_structure": "a calculated one from the Materials Project"}, "values": {"host_band_gap_eV": 2.75, "stable_charges": [1, 0, -1], "further_charges_may_be_stable": true, "transition_levels": [{"charges": "+1/0", "above_valence_band_eV": 1.85, "below_conduction_band_eV": 0.9}, {"charges": "0/-1", "above_valence_band_eV": 2.33, "below_conduction_band_eV": 0.43}], "formation_energy_with_fermi_level_at_valence_band_top_eV": {"+1": 1.52, "0": 3.37, "-1": 5.7}, "formation_energy_with_fermi_level_in_mid_gap_eV": 2.9, "growth_for_these_energies": {"favours_the_defect": "most", "chemical_potentials_from_elements_at_0_K_eV": {"N": -1.03}, "in_equilibrium_with": ["N₂ gas at 1000 K and 1 bar"]}, "opposite_growth": {"chemical_potentials_from_elements_at_0_K_eV": {"N": -2.31}, "in_equilibrium_with": ["elemental Mg"], "adds_to_formation_energy_eV": 1.27}, "unpaired_electrons": {"+1": 2, "0": 1, "-1": 0}, "capture_of_a_carrier": {"charge_before": 0, "captures": "hole", "zero_phonon_line_eV": 1.85, "relaxation_energy_eV": 0.76, "mean_phonon_energy_meV": 86, "huang_rhys_factor": 8.8, "classical_barrier_to_nonradiative_capture_eV": 0.39, "emission_peak_if_radiative_eV": 1.09, "emission_width_at_300_K_eV": 0.63}}, "ground_state": {"method": "r²SCAN", "program": "our DFT code", "energy_above_hull_meV_per_atom": 0, "magnetic_order": "none"}, "notes_on_the_results": {"notes": ["Charges from +3 to −3 were calculated, in a supercell of 80 atoms whose images lie 9.9 Å apart. There, at one mean-value k-point, away from Γ, VASP relaxed 29 defect structures with PBEsol, and then, with r²SCAN, the best at each charge that the defect held. A relaxation stops, often at its first step in the second functional, once it is predicted to gain under 4 meV more in the first or 8 meV in the second, and that gain is counted. One that runs out of steps may have up to 50 meV left. The size correction (after Kumagai and Oba) uses a static permittivity of 9.7.", "The formation energies and levels are from single points in our DFT code with r²SCAN, at the same k-point, on the structures that VASP relaxed: the perfect cell's and the defect's at charges of +3, +2, +1, 0, −1, −2 and −3. The elements' energies are our DFT code's too, as the chemical potentials are. The structures, the spins, the orbitals that decide which states count and the relaxation that follows a capture are VASP's. So are r²SCAN's own gap and band edges above.", "At a charge of −1, it has 1 N at 1.57 Å, and one N atom has moved 0.8 Å away from it. At a charge of 0, with one unpaired electron and 84% of the atoms' spin on two N, it has 1 N at 1.42 Å, and one N atom has moved 0.7 Å away from it. At a charge of +1, with two unpaired electrons and 83% of the atoms' spin on two N, it has 1 N at 1.30 Å. At a charge of +3, it has 1 N at 1.20 Å.", "From its element at 0 K, whatever else that would form, it costs 1.03 eV less.", "At a charge of 0 the defect can capture a hole from the valence-band top, which frees 1.85 eV. The atoms then move, by 1.2 amu^½ Å in mass-weighted distance, and give 0.76 eV to phonons, so the emission peaks at 1.09 eV. Of that relaxation, 0.17 eV is the correction for the cell's size, mostly for the ions' polarisation beyond it. The motion and its forces are only those within the cell. By the forces that set off that motion, the phonons' mean energy is 86 meV, and so the Huang–Rhys factor is 8.8. That makes the band 0.60 eV wide at half its height in the cold, and 0.63 eV at 300 K. The two states' parabolas cross 0.39 eV up, which is the classical barrier to capture without light. Any error in HSE06's gap passes into these energies. Stiff modes rule the phonons' mean energy, so the Huang–Rhys factor is a lower bound. In our tests in GaN, this method's emission peaks were 0.15 to 0.9 eV too low.", "Not every starting structure settled in the search for a distortion that traps an electron at a charge of +3, so a lower state at a charge of +2 may have been missed.", "These further numbers aren't settled. At a charge of +2 the search for a trapped electron found one that is bound by 2.99 eV, but its level reached the gap's other edge, where this method can't follow it.", "At a charge of +3, but for the move of the valence-band top to HSE06's, holes are bound hardly more deeply than in the perfect crystal, if at all, and may lie on the host. So that charge isn't counted. Whether a charge more positive than +1 is stable isn't known, since that turns on an energy that this method can't give.", "These numbers aren't settled, and are only for information. With the Fermi level at the valence-band top, the formation energy came out at 1.50 eV at a charge of +3 and 1.93 eV at +2. Counted from the valence-band top, the runs put the level (+3/+1) at 0.01 eV.", "With the Fermi level at the valence-band top, the formation energy is 9.79 eV at a charge of −2 and 13.36 eV at −3. By these runs those charges are never stable, and in a larger cell the defect may not keep them."]}, "run_times": {"this_property": ["Our DFT code, r²SCAN single point, 9 runs: from 6 s (40 atoms, 3×3×3 k-mesh) to 2.3 min (81 atoms, 1 k-point, spin-polarised, charged cell) on 4 vCPUs (Intel Xeon), summing to 7.7 min.", "Our DFT code, HSE06 single point with band energies (40 atoms, 3×3×3 k-mesh, bands at 1 k-point): 51 s on 16 vCPUs (AMD EPYC).", "Our DFT code, r²SCAN single point with band energies (40 atoms, 32 k-points, bands at 4 k-points): 11 s on 4 vCPUs (Intel Xeon).", "Our DFT code, r²SCAN DFPT Γ-point phonons, permittivity and Born charges with their ground state (40 atoms, 32 k-points, 32-point k-mesh for the density and further k-points of its own for the field's response): 98 s on 16 vCPUs (AMD EPYC).", "pydefect, finite-size charge corrections, 42 runs: 2 to 5 s each on 4 vCPUs, summing to 1.9 min.", "Its runs, timed or not, include those on the perfect crystal, and any on an element, but not those behind its hull of competing phases."]}}